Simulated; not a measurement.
{"formula": "Ti2GaN", "space_group": "P6_3/mmc", "property": "a first look at the mean thermal expansion and, from orthorhombic up, each axis's", "method": {"name": "quasi-harmonic phonons in a learned potential, starting from the crystal as relaxed in r²SCAN", "program": "the learned potential PET-MAD", "settings": {"potential": "PET-MAD"}, "run_in": "PET-MAD", "by_quantity": ["bulk modulus: PET-MAD, Reuss's bound at 300 K, on a structure that the potential relaxed and DFT didn't", "Grüneisen parameter: PET-MAD, quasi-harmonic to first order, on a structure that the potential relaxed and DFT didn't, at 300 K", "heat capacity: PET-MAD, quasi-harmonic to first order, at constant pressure, on a structure that the potential relaxed and DFT didn't, at 300 K", "linear thermal expansion: PET-MAD, quasi-harmonic to first order, on a structure that the potential relaxed and DFT didn't, at 300 K; a mean over directions", "mean linear thermal expansion: PET-MAD, quasi-harmonic to first order, on a structure that the potential relaxed and DFT didn't; a mean over directions"], "in_general": "The potential, not DFT, relaxes the crystal, whose phonons are calculated with it pulled and pushed. Grüneisen's relation gives the expansion, at the volume of 0 K. A potential's phonons can change erratically with strain. Which axis expands most is often wrong. The potential gives the forces and stresses. Our own scripts relax the crystal and take its compliance and force constants by finite differences, phonopy interpolates those, and the scripts sum over the modes.", "caveats": ["This first-order formula was chosen here over the full quasi-harmonic one because it matched measured expansions better, and this crystal may have been among those compared."]}, "notes": ["Thermal expansion, quasi-harmonic to first order, in the learned potential PET-MAD, which learned r²SCAN. The potential itself relaxed the crystal, to 12.95 Å³ per atom, and every value here is for that structure, which DFT didn't relax. The phonons are on a dense mesh, with the crystal pulled and pushed a little. The axes are those of its cell in P6_3/mmc, with a = 3.01 and c = 13.22 Å. The values along them are very unsure: the length of our pulls alone can part two equivalent directions by 10 × 10⁻⁶/K, as it did when hcp Zr was treated as orthorhombic. It leaves out electrons, spins, defects, melting and other changes of phase, and any anharmonicity beyond the modes' shift with strain."], "values": {"mean_linear_thermal_expansion_at_300_K_by_a_learned_potential_in_10⁻⁶/K": 6.7, "mean_linear_thermal_expansion_from_300_to_1000_K_by_a_learned_potential_in_10⁻⁶/K": 7.5, "mean_Grüneisen_parameter_at_300_K_by_a_learned_potential": 1.04, "thermal_pressure_coefficient_at_300_K_by_a_learned_potential_in_MPa/K": 2.72, "Reuss_bulk_modulus_at_300_K_by_a_learned_potential_in_GPa": "134.4 (and 135.1 at 0 K without vibrations)", "heat_capacity_at_constant_pressure_at_300_K_by_a_learned_potential_in_J/(K·mol_of_atoms)": 20.7, "thermal_expansion_along_a_at_300_K_by_a_learned_potential_in_10⁻⁶/K": 7.6, "thermal_expansion_along_b_at_300_K_by_a_learned_potential_in_10⁻⁶/K": 7.6, "thermal_expansion_along_c_at_300_K_by_a_learned_potential_in_10⁻⁶/K": 5.0}, "structure": {"cell": {"a": 2.998, "c": 13.253}, "sites": [["Ti", "4f", "1/3", "2/3", 0.5869], ["Ga", "2c", "1/3", "2/3", 0.25], ["N", "2a", 0, 0, 0]], "relaxed_in": "r²SCAN", "starting_structure": "a calculated one from the Materials Project"}, "notes_on_the_results": {"notes": ["At 300 K the mean linear coefficient is 6.7 × 10⁻⁶/K: 7.6 across c and 5.0 along c. The mean coefficient is 3.4 at 100 K, 5.8 at 200 K, 7.2 at 400 K, 7.4 at 500 K, 7.7 at 700 K, 7.8 at 1000 K and 7.9 at 1300 K, and averages 7.5 from 300 to 1000 K. The modes and the stiffness are kept as at 0 K, so a real crystal's coefficient usually rises further when hot.", "At 300 K the coefficient is the mean Grüneisen parameter, 1.04, times the heat capacity, 2.63 J/(K cm³), over three times the bulk modulus, 134.7 GPa by Reuss's bound, all at the volume that zero-point motion gives at 0 K. The first two multiply to the thermal pressure coefficient, by which the pressure rises at fixed volume: 2.72 MPa/K.", "The lowest third of the modes, at 133 cm⁻¹ on average and with 69% of their kinetic energy on Ga, have a Grüneisen parameter of 1.19, and add 3.0 × 10⁻⁶/K to the mean coefficient. For the middle third (255 cm⁻¹, 91% on Ti) those are 1.04 and 2.4, and for the highest (503 cm⁻¹, 69% on N) 0.81 and 1.3.", "If the cell were held, the thermal pressure would grow by 2.75 across c and 2.65 along c, in MPa/K. The compliances that turn that into strain, at the volume of 0 K, are S₁₁ + S₁₂ = 3.77, S₁₃ = −1.04 and S₃₃ = 4.02 per TPa.", "Zero-point motion changes the static crystal's volume by +0.46%, and warming to 300 K by a further +0.37%. That takes the bulk modulus from the static crystal's 135.1 GPa to 134.4. The heat capacity at 300 K is 20.6 J/(K·mol of atoms) at constant volume, and 20.7 at constant pressure."], "on_the_method": {"caveats": ["The phonons are on a dense mesh, with the crystal pulled and pushed a little. The axes are those of its cell in P6_3/mmc, with a = 3.01 and c = 13.22 Å. The values along them are very unsure: the length of our pulls alone can part two equivalent directions by 10 × 10⁻⁶/K, as it did when hcp Zr was treated as orthorhombic. It leaves out electrons, spins, defects, melting and other changes of phase, and any anharmonicity beyond the modes' shift with strain."]}}, "run_times": {"this_calculation": ["The learned potential PET-MAD, relaxation (8 atoms): 15 s on 4 vCPUs (Intel Xeon).", "The learned potential PET-MAD, relaxation, and quasi-harmonic phonons in supercells (8-atom unit cell): 2.1 min on 4 vCPUs (Intel Xeon).", "Together these used 9.5 vCPU-minutes."]}}